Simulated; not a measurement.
{"formula": "Ba2Ti4O9F2", "space_group": "C2/m", "property": "electric field gradients and quadrupole couplings", "method": {"name": "r²SCAN", "program": "dft", "known_error": "In our tests on 74 crystals, 83 quadrupole couplings of various elements lay typically 10% from the measured ones, and within 25% four times in five, though small ones can be far off."}, "notes": ["The gradients are for atoms at rest. Vzz is the tensor's principal value of largest size. A coupling is the size of eQVzz/h, for the isotope's tabulated quadrupole moment Q (Stone, IAEA, INDC(NDS)-0833, 2021). A site's number counts its element's sites in the structure's order.", "The remaining notes are on the crystal's structure and ground state.", "The gap in r²SCAN is typically 20 to 30% too narrow, by our tests."], "caution": "Some of these results are doubtful; see the notes after them.", "structure": {"cell": {"a": 14.779, "b": 3.906, "c": 10.372, "beta": 133.64}, "sites": [["Ba", "4i", 0.4267, 0, 0.1461], ["Ti", "4i", 0.1182, 0, 0.5467], ["Ti", "4i", 0.1665, 0, 0.2333], ["O", "2a", 0, 0, 0], ["O", "4i", 0.0618, 0, 0.6602], ["O", "4i", 0.1194, 0, 0.35], ["O", "4i", 0.3045, 0, 0.7565], ["O", "4i", 0.3536, 0, 0.4359], ["F", "4i", 0.2154, 0, 0.0759]], "relaxed_in": "r²SCAN", "starting_structure": "a guess, made by putting other elements into another crystal's structure, and relaxing or resizing it with learned potentials"}, "values": {"sites": {"Ba": {"Vzz_1e21_V_per_m2": 6.04, "asymmetry": 0.85, "isotope": "137Ba", "quadrupole_coupling_size_MHz": 34.5, "highest_NQR_line_MHz": 19.2}, "Ti1": {"Vzz_1e21_V_per_m2": -2.09, "asymmetry": 0.56, "Vzz_axis": "at 20° to its shortest bond (to O)", "isotope": "49Ti", "quadrupole_coupling_size_MHz": 12.5, "highest_NQR_line_MHz": 2.59}, "Ti2": {"Vzz_1e21_V_per_m2": 1.61, "asymmetry": 0.94, "Vzz_axis": "along b", "isotope": "49Ti", "quadrupole_coupling_size_MHz": 9.65, "highest_NQR_line_MHz": 1.87}, "O1": {"Vzz_1e21_V_per_m2": -3.11, "asymmetry": 0.08, "isotope": "17O", "quadrupole_coupling_size_MHz": 1.92, "highest_NQR_line_MHz": 0.576}, "O2": {"Vzz_1e21_V_per_m2": -0.65, "asymmetry": 0.11, "isotope": "17O", "quadrupole_coupling_size_MHz": 0.405, "highest_NQR_line_MHz": 0.121}, "O3": {"Vzz_1e21_V_per_m2": 1.53, "asymmetry": 0.49, "isotope": "17O", "quadrupole_coupling_size_MHz": 0.945, "highest_NQR_line_MHz": 0.272}, "O4": {"Vzz_1e21_V_per_m2": -3.0, "asymmetry": 0.62, "isotope": "17O", "quadrupole_coupling_size_MHz": 1.86, "highest_NQR_line_MHz": 0.522}, "O5": {"Vzz_1e21_V_per_m2": -3.95, "asymmetry": 0.52, "isotope": "17O", "quadrupole_coupling_size_MHz": 2.45, "highest_NQR_line_MHz": 0.7}, "F": {"Vzz_1e21_V_per_m2": 3.69, "asymmetry": 0.0}}}, "ground_state": {"method": "r²SCAN", "program": "dft", "energy_above_hull_meV_per_atom": 2, "magnetic_order": "none"}, "notes_on_the_results": {"notes": ["Where the asymmetry is near 1, Vzz's sign and axis say little."]}, "run_times": {"this_property": ["r²SCAN single point with electric field gradients (17 atoms, 180 k-points): 9 s on 16 vCPUs (AMD EPYC)."]}}